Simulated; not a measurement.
{"formula": "HgTcO4Cl", "space_group": "C2/m", "property": "relaxed structure and formation energy", "method": {"name": "r²SCAN+rVV10", "program": "dft", "known_error": "On crystals of molecules or chains in our tests, it missed measured formation enthalpies by 0.07 eV per atom and volumes by 3% on average. Its competing phases and elements may have used any of our builds. Put on one zero, their energies agreed within 0.13 meV per atom in nine of ten, but about one magnetic run in fifty ended in another state."}, "notes": ["The values with spin–orbit coupling rest on a further run, with no atom moved. All the others leave it out.", "The hull is built from a list of measured and predicted phases of these elements, in the same method. Most of those were relaxed by a learned potential and then loosely by DFT, which in a few left the potential's cell as it was.", "In our tests the cohesive energies of 22 transition metals missed by 0.4 eV per atom on average, and a compound carries its elements' errors in proportion.", "The density takes Tc's mass number as 98.", "The cohesive energy is relative to free atoms, and not to free molecules.", "A label such as O1 counts that element's sites, in the structure's order.", "Our list of phases has no other structure of this formula, so none was compared.", "Technetium has no stable isotope, so this crystal is radioactive.", "In a crystal of molecules, the gap in r²SCAN+rVV10 was typically 35 to 45% narrower than by G₀W₀ in our tests."], "structure": {"cell": {"a": 10.876, "b": 7.494, "c": 7.415, "beta": 119.59}, "sites": [["Hg", "4i", 0.2004, 0, 0.1318], ["Tc", "4i", 0.3813, 0, 0.7007], ["O", "4i", 0.354, 0, 0.4483], ["O", "4i", 0.4398, 0, 0.1341], ["O", "8j", 0.1948, 0.3152, 0.2638], ["Cl", "4i", 0.0422, 0, 0.7788]], "relaxed_in": "r²SCAN+rVV10", "before_relaxation": {"source": "a calculated one from the Alexandria database", "space_group": "C2/m", "cell": {"a": 11.317, "b": 7.945, "c": 8.233, "beta": 120.46}, "sites": [["Hg", "4i", 0.1991, 0, 0.1657], ["Tc", "4i", 0.3804, 0, 0.6926], ["O", "4i", 0.3464, 0, 0.4559], ["O", "4i", 0.4437, 0, 0.1581], ["O", "8j", 0.1897, 0.3231, 0.2669], ["Cl", "4i", 0.0661, 0, 0.8368]]}}, "values": {"formation_energy_eV_per_atom": -1.173, "energy_above_hull_meV_per_atom": 4, "cohesive_energy_eV_per_atom": 4.04, "band_gap_eV": 2.85, "gap_is_direct": false, "least_direct_gap_eV": 2.98, "density_g_per_cm3": 5.03, "volume_Å3_per_atom": 18.77, "magnetic_order": "none", "formation_energy_with_spin_orbit_eV_per_atom": -1.168, "band_gap_with_spin_orbit_eV": 2.8, "least_direct_gap_with_spin_orbit_eV": 2.93, "dimensions_of_bonding": 0, "is_polar": false, "nearest_neighbours_Å": {"Tc–O": 1.7, "Hg–O": 2.1, "Hg–Cl": 2.32}, "neighbours": {"Hg": "4 O (1 at 2.10, 2 at 2.57 and 1 at 2.60 Å) and 2 Cl at 2.32 and 3.02 Å", "Tc": "4 O (2 at 1.70, 1 at 1.71 and 1 at 1.74 Å) [TcO₄ tetrahedron]", "O1": "1 Tc at 1.74 Å and 1 Hg at 2.10 Å (Tc–O–Hg 145°)", "O2": "1 Tc at 1.71 Å and 1 Hg at 2.60 Å (Tc–O–Hg 142°)", "O3": "1 Tc at 1.70 Å and 1 Hg at 2.57 Å (Tc–O–Hg 156°)", "Cl": "2 Hg at 2.32 and 3.02 Å (90° apart)"}, "shortest_distances_of_other_pairs_Å": {"Hg–Tc": 3.67, "Hg–Hg": 3.79, "Tc–Tc": 3.88}, "lowest_mixture_of_other_formulas": [{"formula": "HgTc2O8", "space_group": "P-3m1", "share_of_atoms": 0.786, "formation_energy_eV_per_atom": -1.267, "structure_is_from": "OQMD"}, {"formula": "HgCl2", "space_group": "Pnma", "share_of_atoms": 0.214, "formation_energy_eV_per_atom": -0.845, "structure_is_from": "the Materials Project"}], "energy_above_that_mixture_meV_per_atom": 4}, "notes_on_the_results": {"notes": ["DFT reaches this structure both by itself and after a learned potential has taken the relaxation's first steps. No distortion of lower symmetry was looked for, except any that an order of spins or orbitals brings, so the crystal may be unstable against one.", "Through its 4 O and 2 Cl, Hg shares an edge with 1 Hg, and corners with 4 Tc. Through its 4 O, Tc shares corners with 4 Hg.", "The strongest bonds, judged by their lengths, form separate HgTcO₄Cl groups, and the shortest contact between those is Hg–O at 2.57 Å.", "The formation energy is relative to solid Hg, hcp Tc, O₂ molecules and Cl₂ molecules.", "No moments survive from a start with parallel spins.", "The band gap is indirect, from Γ to the zone-boundary point k = (1, 0, −0.5). The least direct gap lies at a point near k = (0.88, 0.15, −0.18). Here k is in the reciprocal axes of the conventional cell."]}, "run_times": {"relaxation_and_ground_state": ["The learned potential PET-MAD, first guess at the structure, which DFT may not use (14 atoms): 13 s on 4 vCPUs (Intel Xeon).", "r²SCAN+rVV10 single point, 3 runs (14 atoms): from 6 s (24 k-points) to 28 s (36 k-points, spin-polarised) on 4 vCPUs (Intel Xeon), summing to 58 s.", "r²SCAN+rVV10 relaxation, 4 runs (14 atoms): from 7 s (24 k-points, 4 steps) to 18 s (36 k-points, 11 steps) on 16 vCPUs (Intel Xeon), summing to 55 s.", "r²SCAN+rVV10 single point with band energies (14 atoms, 36 k-points, bands at 75 k-points): 9 s on 16 vCPUs (Intel Xeon).", "r²SCAN+rVV10 single point with band energies, 2 runs (14 atoms, 36 k-points): 11 s (bands at 15 k-points) and 16 s (bands at 26 k-points) on 4 vCPUs (Intel Xeon).", "r²SCAN+rVV10+SOC single point with band energies (14 atoms, 24 k-points, bands at 14 k-points): 5 s on 16 vCPUs (AMD EPYC).", "Together these used 25 vCPU-minutes."]}}